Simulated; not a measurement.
{"title": "HCl breaking the Si–N back bond of (*N)(*O)₂Si(NH₂), on amorphous Si₂N₂O with 1.7 NH₂, 3.4 OH and 3.4 NH per nm², at site 2", "sort": "cleavage of a back bond", "process": "chemical etching, by neutral molecules or atoms in a vacuum, with no ions, light or solvent", "equation": "(*N)(*O)₂Si(NH₂) + HCl(g) → (*O)₂SiCl(NH₂) + *NH", "notation": "A star marks an atom that is bound to the rest of the solid, a dot a dangling bond, and (g) one molecule or atom in the gas.", "surface": "amorphous Si₂N₂O with 1.7 NH₂, 3.4 OH and 3.4 NH per nm². The values are those of this slab's site 2 alone, and a glass's other sites can differ widely, even with the same formula.", "molecules": ["HCl, hydrogen chloride"], "series": [{"series": "A molecule breaks one of a surface atom's bonds (the proton's relay: none; the surface: amorphous Si₂N₂O with 1.7 NH₂, 3.4 OH and 3.4 NH per nm²; the site: 2; the bond: to *N (a back bond); the atom's end groups: (NH₂); the atom's bonds to the solid: 3)", "what_changes": "the etchant", "here": "HCl"}, {"series": "A molecule breaks one of a surface atom's bonds (the etchant: HCl; the proton's relay: none; the surface: amorphous Si₂N₂O with 1.7 NH₂, 3.4 OH and 3.4 NH per nm²; the site: 2; the atom's end groups: (NH₂); the atom's bonds to the solid: 3; the kind of bond: one to the solid)", "what_changes": "the bond", "here": "to *N (a back bond)"}, {"series": "A molecule breaks one of a surface atom's bonds (the etchant: HCl; the proton's relay: none; the surface: amorphous Si₂N₂O with 1.7 NH₂, 3.4 OH and 3.4 NH per nm²; the site: 2; the bond: to *N (a back bond); the atom's bonds to the solid: 3)", "what_changes": "the atom's end groups", "here": "(NH₂)"}, {"series": "A molecule breaks one of a surface atom's bonds (the etchant: HCl; the proton's relay: none; the atom's end groups: (NH₂); the atom's bonds to the solid: 3; the kind of bond: one to the solid)", "what_changes": "the surface and its site, and where an atom has unlike bonds the one that breaks", "here": "amorphous Si₂N₂O with 1.7 NH₂, 3.4 OH and 3.4 NH per nm²; site 2; (*N)(*O)₂Si(NH₂); bond to *N (a back bond)"}], "method": {"slab": "The slab was cut from a glass that learned NEP potentials quenched from the melt, and that r²SCAN+rVV10 relaxed to zero stress. Its lower part is held, and the cut bonds there are capped with H. The learned PET-MAD-S 1.6 annealed both the glass and the slab's top, and r²SCAN+rVV10 then chose among several forms. For this record DFT relaxed all but the 43 held atoms of the slab's 115 (Si₃₅N₃₈H₂₄O₁₈), in a periodic cell of 10.92 by 10.79 Å at 90° (1.18 nm²) that is 25 Å high. The cell's sides and the held atoms' places were set beforehand, with our DFT code, another plane-wave PAW code.", "dft": "Plane-wave PAW DFT in VASP 6.6.1, with a cutoff of 500 eV, the Γ point alone, Gaussian smearing of 0.01 eV and a dipole correction. Each gas is one molecule in a box, at the same cutoff. The PAW datasets are VASP's Cl_h, H_GW, N_GW_new, O_GW_new and Si, whose projectors are applied in real space on slabs. Structures were converged on r²SCAN+rVV10's own forces, to 0.03 eV/Å unless a doubt says otherwise, by our optimiser, in which a learned potential only chooses the next point. Each energy is then a single point from a fresh start, with its total moment held at a whole number. Where a closed shell on a slab had orbitals that polarise easily, or a narrow gap, a start with opposed moments was tried too, and a triplet if that won, if the gap was narrow or, in r²SCAN+rVV10, if one atom had filled and empty levels close together. A molecule with a small gap was tried at other total moments. Other methods began from r²SCAN+rVV10's moments, and on a slab kept an open shell's total. The lowest state is given, and that search can miss a lower one. The values in HSE06-D3(BJ), rev-vdW-DF2 and RPBE are such single points on r²SCAN+rVV10's structures, and not those methods' own minima or saddles. RPBE has no dispersion term, so can put a state that dispersion binds, as it does a large adsorbed molecule, far too high. Short launches in RPBE start each run, seed its spins, and print the charges of r²SCAN+rVV10's orbitals, which they then hold still. Their energies and forces, of which VASP can warn, aren't used. HSE06's exact exchange is on VASP's coarser grid (PRECFOCK = Fast), which by an estimate puts about 1% of such cases off by 0.02 to 0.05 eV, or over 10% of a small value.", "search": "Paths were searched with the potential PET-MAD (PET-MAD-S 1.6, learned from r²SCAN without spin), with D3(BJ) added. From 1 choice of reacting atoms it relaxed 157 poses with the bonds half made, tried to climb from 8 of them to saddles, and drove the bonds from 16 other starts, and found 10 paths, repeats included. 2 of the lowest paths were then tried in DFT. The record gives one that runs downhill from the gas if there is one, and otherwise the lowest, preferring those without side reactions. Each saddle has a negative curvature in DFT, and was followed down on both sides. A lower path, or another reaction altogether, may exist. Any barrier between the gas and the path's start wasn't searched for in DFT. Beside those counts, a second search from 23 new starts, with another learned potential, offered DFT one further path. The path that is given came from it. The lowest product was also sought by a second search, from new starts. Adsorbed forms were then sought again, by 113 relaxations on PET-MAD, this time also keeping those in which a proton passes to a base. Some began on the nearby NH₂ groups, which was only tried for hydrogen halides. DFT relaxed 3 of the new forms, which gave the adsorbed complex.", "zero_point_terms": "They are harmonic, from the vibrations of 11 atoms at and around the reacting bonds, with all the others held. DFT's are from central differences of 0.03 Å, which soften the turning of an X–H, so that a free H₂'s or HF's reads up to about 200i cm⁻¹. "}, "known_errors": ["Where 17 saddles from the same search were set against experiments, mostly for small molecules on silicon and metals, r²SCAN+rVV10's energy from the gas was off by 0.38 eV on average (70% of their mean size), and too low in 16. Against seven measured activation energies of eliminations from silanes, halodisilanes and germanes in the gas, r²SCAN+rVV10 with zero-point terms was off by 0.18 eV on average (8%), and missed our mark on the changes between like reactions (0.28 eV off, or about 100% of their mean size). On those molecules ωB97M-V (7%) and CCSD(T) (5%) met our marks. The highest step of one atom's removal didn't predict the measured activation energies of eight whole etches of Si and SiO₂, and missed our mark. Three of those, all by halogens or their atoms, had a stage for which no path to a stable product was found, and the other five were off by 0.8 eV on average (about 80%). These checks, and any counts of repeated searches, are from calculations in our DFT code, another code. The quickest 26 of 28 steps that were searched afresh in both codes had the same sort of outcome, though in one a search found only a part of the path. Their r²SCAN+rVV10 barriers and other energies differed by a mean 0.018 eV (under 2%), and by at most 0.05 eV but for two reaction energies (0.13 and 0.28 eV), whose searches probably found different products. The other 2 weren't compared.", "In a random 44 steps with a whole barrier, a harder search from another seed moved that by a mean 0.04 eV (3%), and lowered no highest saddle by over 0.05 eV, but in two it found only a barrier 0.3 or 0.5 eV (5 or 48%) higher. Of eight with a partial or stray path, it lowered one by 1.05 eV (75% of those barriers' mean). Of 11 with no barrier, it gave a saddle in one. ", "Energies are electronic ones, extrapolated to no smearing, with no zero-point, thermal or entropy terms and no spin–orbit coupling. They hold for this slab and coverage, and the slab's size wasn't varied for this case.", "A lower adsorbed form may still lie nearby. "], "doubts": ["This is one patch of 1.2 nm² of one glass, whose sites differ from each other and from other patches'. Its top has tetrahedra that share an edge, which may be unusually reactive."], "reacting_bonds": {"mechanism_searched": "The reacting Si atom gains Cl, and the N atom from which it parts gains H.", "site_and_mechanism": "directly", "bonds_to_form": ["Si84–Cl116", "N77–H117"], "bonds_to_break": ["Cl116–H117", "Si84–N77"]}, "outcome": "Two saddles were found on the path.", "values": [{"quantity": "barrier"}, {"quantity": "saddle's energy from the gas", "definition": "The energy of saddle 1 less that of the reactants apart. It's negative where the saddle lies below the gas's level.", "eV": {"r²SCAN+rVV10": 0.52, "HSE06-D3(BJ)": 0.64, "rev-vdW-DF2": 0.53, "RPBE": 1.24}}, {"quantity": "reverse barrier"}, {"quantity": "adsorption energy"}, {"quantity": "reaction energy", "definition": "The energy of the path's end less that of the reactants apart. It's negative where the step releases energy. The product is the minimum in which this path ends, and may not be the lowest.", "eV": {"r²SCAN+rVV10": 0.1, "HSE06-D3(BJ)": 0.11, "rev-vdW-DF2": 0.14, "RPBE": 0.63}}, {"quantity": "reaction energy to the lowest product found", "definition": "The same equation's energy, to the lowest product of a separate search over sites and conformers, which a learned potential proposed and DFT relaxed. No path to that product was calculated. This case's series take this value. Its route or site: directly. In it N77 is bonded to H117, Si64 and Si72; Si84 is bonded to O74, O78, N113 and Cl116; Cl116 is bonded to Si84; H117 is bonded to N77. r²SCAN+rVV10 chose that product, and in RPBE the record's other one is lower.", "eV": {"r²SCAN+rVV10": -0.08, "HSE06-D3(BJ)": -0.05, "rev-vdW-DF2": 0.02, "RPBE": 0.71}, "agreement": "The slab's 3 methods with dispersion lie on both sides of zero, and span 0.10 eV. RPBE, without dispersion, has the opposite sign to r²SCAN+rVV10."}], "notes": ["In the adsorbed complex a proton is already shared or has passed to a base, and no other bond has changed. That is the lowest state found before the highest saddle.", "Where two minima follow each other on the path, the saddle between them wasn't located. They can differ in conformation or in bonding."], "states": {"about": "All of these are r²SCAN+rVV10's, unless a key names another method. An atom's number is its place in the cell, and a bonded neighbour is any atom within about 1.3 times the sum of the covalent radii, which at a saddle can be a mere contact. Energies count from the surface before the step, with any arriving gas far away. An imaginary wavenumber is from DFT's curvature along a direction that the optimiser's model gave, so its size is roughly a lower limit. Stiff vibrations are the harmonic ones above 1300 cm⁻¹, of the atoms around the reacting bonds alone. A slab's gap and edges are those of the whole thin slab at its k-points, surface states and underside included, so they aren't the material's own. Where a molecule has no bound empty level, its LUMO is a state of its box. The dipole is the whole cell's, and is positive where its positive end is on top. Bader's charges are from VASP's smooth valence density, in basins that critic2 found, and in tests lay up to 0.23 e from those of our DFT code (about 6% of Si's, and 10% of H's). ", "in_order": [{"state": "the surface before the step", "is": "a minimum", "lengths_Å": {"Si84–N77": 1.72}, "stiff_vibrations_per_cm": [1572, 3529, 3615], "bonded_neighbours_Å": {"N77": "Si84 1.72, Si64 1.74, Si72 1.78", "Si84": "O74 1.63, O78 1.64, N113 1.71, N77 1.72"}, "bader_charges_e": {"N77": -2.32, "Si84": 3.19}, "gap_eV": {"r²SCAN+rVV10": 4.44, "HSE06-D3(BJ)": 5.19}, "band_edges_from_the_vacuum_eV": {"r²SCAN+rVV10": {"highest_filled": -5.58, "lowest_empty": -1.14}, "HSE06-D3(BJ)": {"highest_filled": -6.25, "lowest_empty": -1.06}}, "dipole_e_Å": -0.11}, {"state": "the arriving gas", "is": "a molecule of HCl", "lengths_Å": {"Cl116–H117": 1.28}, "stiff_vibrations_per_cm": [2979], "bonded_neighbours_Å": {"Cl116": "H117 1.28", "H117": "Cl116 1.28"}, "bader_charges_e": {"Cl116": -0.3, "H117": 0.3}, "homo_lumo_gap_eV": {"r²SCAN+rVV10": 7.79, "HSE06-D3(BJ)": 8.3}}, {"state": "the adsorbed complex", "is": "a minimum off the path, the lowest that was found before the step's heavy atoms react, which may lie at another site", "lengths_Å": {"Cl116–H117": 1.83, "H117–N106": 1.1, "Cl116–H110": 2.01}, "stiff_vibrations_per_cm": [1579, 2153, 3452, 3596], "bonded_neighbours_Å": {"N106": "H107 1.02, H108 1.03, H117 1.10, Si76 1.80", "H110": "O109 0.99", "Cl116": "none", "H117": "N106 1.10"}, "bader_charges_e": {"N106": -1.56, "H110": 0.67, "Cl116": -0.74, "H117": 0.53, "sum over the atoms from the gas": -0.21}, "gap_eV": {"r²SCAN+rVV10": 4.47, "HSE06-D3(BJ)": 5.27}, "dipole_e_Å": -0.52, "other_bonds_since_the_reactants": "N106–H117 formed"}, {"state": "the path's start", "is": "a minimum", "energy_eV": -0.54, "lengths_Å": {"Si84–Cl116": 4.08, "N77–H117": 3.51, "Cl116–H117": 1.33, "Si84–N77": 1.74}, "stiff_vibrations_per_cm": [1563, 2215, 3529, 3624], "bonded_neighbours_Å": {"N77": "Si84 1.74, Si64 1.74, Si72 1.78", "Si84": "O74 1.63, O78 1.64, N113 1.70, N77 1.74", "Cl116": "H117 1.33", "H117": "Cl116 1.33"}, "bader_charges_e": {"N77": -2.31, "Si84": 3.19, "Cl116": -0.46, "H117": 0.41, "sum over the atoms from the gas": -0.05}, "gap_eV": {"r²SCAN+rVV10": 4.48, "HSE06-D3(BJ)": 5.27}, "dipole_e_Å": -0.28}, {"state": "saddle 1", "is": "a saddle", "energy_eV": 0.52, "lengths_Å": {"Si84–Cl116": 3.01, "N77–H117": 1.4, "Cl116–H117": 1.58, "Si84–N77": 1.79}, "angles_deg": {"H117–Cl116–Si84": 44, "N77–Si84–Cl116": 69, "Cl116–H117–N77": 157, "Si84–N77–H117": 85}, "imaginary_wavenumber_per_cm": 1009, "stiff_vibrations_per_cm": [1309, 1554, 3529, 3629], "bonded_neighbours_Å": {"N77": "Si64 1.78, Si84 1.79, Si72 1.86", "Si84": "O74 1.61, O78 1.63, N113 1.70, N77 1.79", "Cl116": "H117 1.58", "H117": "Cl116 1.58"}, "bader_charges_e": {"N77": -2.18, "Si84": 3.18, "Cl116": -0.6, "H117": 0.43, "sum over the atoms from the gas": -0.17}, "gap_eV": {"r²SCAN+rVV10": 4.48, "HSE06-D3(BJ)": 5.27}, "dipole_e_Å": -0.28}, {"state": "intermediate 1", "is": "a minimum", "energy_eV": -0.29, "lengths_Å": {"Si84–Cl116": 3.32, "N77–H117": 1.04, "Cl116–H117": 3.24, "Si84–N77": 1.84}, "stiff_vibrations_per_cm": [1541, 3169, 3528, 3636], "bonded_neighbours_Å": {"N77": "H117 1.04, Si64 1.82, Si84 1.84, Si72 1.89", "Si84": "O78 1.61, O74 1.61, N113 1.68, N77 1.84", "Cl116": "Si76 2.39", "H117": "N77 1.04"}, "bader_charges_e": {"N77": -2.09, "Si84": 3.18, "Cl116": -0.79, "H117": 0.52, "sum over the atoms from the gas": -0.27}, "gap_eV": {"r²SCAN+rVV10": 4.43, "HSE06-D3(BJ)": 5.18}, "dipole_e_Å": -0.15, "other_bonds_since_the_reactants": "Si76–Cl116 formed"}, {"state": "intermediate 2", "is": "a minimum", "energy_eV": 0.09, "lengths_Å": {"Si84–Cl116": 2.16, "N77–H117": 1.03, "Cl116–H117": 2.3, "Si84–N77": 2.2}}, {"state": "saddle 2", "is": "a saddle", "energy_eV": 0.1, "lengths_Å": {"Si84–Cl116": 2.12, "N77–H117": 1.02, "Cl116–H117": 2.28, "Si84–N77": 2.5}, "angles_deg": {"H117–Cl116–Si84": 75, "N77–Si84–Cl116": 76, "Cl116–H117–N77": 116, "Si84–N77–H117": 89}, "stiff_vibrations_per_cm": [1585, 3423, 3431, 3525], "bonded_neighbours_Å": {"N77": "H117 1.02, Si64 1.74, Si72 1.78", "Si84": "O74 1.62, O78 1.64, N113 1.77, Cl116 2.12", "Cl116": "Si84 2.12", "H117": "N77 1.02"}, "bader_charges_e": {"N77": -2.01, "Si84": 3.12, "Cl116": -0.77, "H117": 0.49, "sum over the atoms from the gas": -0.28}, "gap_eV": {"r²SCAN+rVV10": 4.45, "HSE06-D3(BJ)": 5.24}, "dipole_e_Å": -0.19}, {"state": "the path's end", "is": "a minimum", "energy_eV": 0.1, "lengths_Å": {"Si84–Cl116": 2.11, "N77–H117": 1.01, "Cl116–H117": 2.25, "Si84–N77": 2.68}, "stiff_vibrations_per_cm": [1584, 3435, 3489, 3534], "bonded_neighbours_Å": {"N77": "H117 1.01, Si64 1.72, Si72 1.76", "Si84": "O74 1.61, O78 1.63, N113 1.75, Cl116 2.11", "Cl116": "Si84 2.11", "H117": "N77 1.01"}, "bader_charges_e": {"N77": -2.03, "Si84": 3.13, "Cl116": -0.77, "H117": 0.5, "sum over the atoms from the gas": -0.27}, "gap_eV": {"r²SCAN+rVV10": 4.43, "HSE06-D3(BJ)": 5.22}, "dipole_e_Å": -0.14}]}, "structures": {"about": "Positions in Å of the reacting groups and the atoms that hold them, with the vacuum along +z. The minima and saddles are r²SCAN+rVV10's. The slab is periodic in its plane, so two bonded atoms may be printed a cell apart.", "the path's start": "Si64 3.68 3.37 13.59; Si72 3.24 1.13 14.42; O74 6.59 1.05 14.68; N77 4.35 2.44 14.90; O78 6.73 3.78 14.94; Si84 6.01 2.39 15.41; N113 6.30 2.19 17.07; Cl116 5.20 5.58 17.82; H117 4.13 4.94 17.36", "saddle 1": "Si64 3.72 3.37 13.69; Si72 3.28 1.12 14.52; O74 6.66 0.94 14.59; N77 4.46 2.46 15.02; O78 6.95 3.60 14.74; Si84 6.22 2.29 15.35; N113 6.67 1.95 16.96; Cl116 5.08 4.62 16.88; H117 4.49 3.44 16.03", "saddle 2": "Si64 3.67 3.38 13.59; Si72 3.25 1.12 14.37; O74 6.61 1.01 14.71; N77 4.35 2.43 14.87; O78 6.98 3.72 15.22; Si84 6.66 2.22 15.79; N113 8.06 1.62 16.69; Cl116 5.45 2.40 17.52; H117 4.06 2.81 15.77", "the path's end": "Si64 3.64 3.39 13.56; Si72 3.25 1.13 14.34; O74 6.63 1.02 14.73; N77 4.33 2.44 14.82; O78 7.11 3.69 15.27; Si84 6.79 2.19 15.83; N113 8.12 1.51 16.74; Cl116 5.51 2.42 17.49; H117 4.15 2.81 15.74"}, "run_times": ["search for the lowest product with the learned potential PET-MAD and D3(BJ) (117 atoms): 751 s on 16 vCPUs (AMD EPYC).", "search for the step's paths with the learned potential PET-MAD and D3(BJ) (117 atoms): 3,583 s on 16 vCPUs (AMD EPYC).", "starts for a second search with the learned potential PET-MAD and D3(BJ) (117 atoms): 626 s on 8 vCPUs (AMD EPYC).", "searches for saddles and their ends with a learned potential, and not DFT (117 atoms): 121 s on one shared H100.", "single points on a second search's paths with the learned potential PET-MAD and D3(BJ) (117 atoms): 65 s on 4 vCPUs (Intel Xeon).", "r²SCAN+rVV10 relaxation in VASP, with the learned potential PET-MAD choosing the steps, 13 runs (115 to 117 atoms): 259 to 633 s each on 32 vCPUs (AMD EPYC, Intel Xeon).", "r²SCAN+rVV10 single point in VASP, after a rough start in RPBE, 16 runs (115 to 117 atoms): 165 to 676 s each on 32 vCPUs (AMD EPYC, Intel Xeon).", "r²SCAN+rVV10 relaxation of a molecule in VASP, with the learned potential PET-MAD choosing the steps (2 atoms): 57 s on 8 vCPUs (AMD EPYC).", "r²SCAN+rVV10 single point of a molecule in VASP, after a rough start in RPBE (2 atoms): 91 s on 8 vCPUs (AMD EPYC).", "r²SCAN+rVV10 search for saddles and their ends in VASP, with the learned potential PET-MAD choosing the steps (117 atoms): 12,139 s on 32 vCPUs (Intel Xeon).", "first guesses at the step's saddles with the learned potential PET-MAD and D3(BJ) (117 atoms): 348 s on 16 vCPUs (AMD EPYC).", "relaxations with a learned potential, and not DFT (117 atoms): 62 s on one shared H100.", "checks of the proposed structures with the learned potential PET-MAD and D3(BJ) (117 atoms): 27 s on 8 vCPUs (Intel Xeon).", "rev-vdW-DF2 single point in VASP, after a rough start in RPBE, 8 runs (115 to 117 atoms): 110 to 435 s each on 16 vCPUs (AMD EPYC).", "RPBE single point in VASP, after a rough start in RPBE, 8 runs (115 to 117 atoms): 90 to 159 s each on 16 vCPUs (AMD EPYC, Intel Xeon).", "HSE06-D3(BJ) single point in VASP, after a rough start in RPBE, 8 runs (115 to 117 atoms): 243 to 346 s each on 32 vCPUs (AMD EPYC).", "rev-vdW-DF2 single point of a molecule in VASP, after a rough start in RPBE (2 atoms): 48 s on 8 vCPUs (AMD EPYC).", "RPBE single point of a molecule in VASP, after a rough start in RPBE (2 atoms): 26 s on 8 vCPUs (AMD EPYC).", "HSE06-D3(BJ) single point of a molecule in VASP, after a rough start in RPBE (2 atoms): 37 s on 8 vCPUs (AMD EPYC).", "r²SCAN+rVV10 force constants by finite differences in VASP, 7 runs (115 to 117 atoms): 3,118 to 4,968 s each on 32 vCPUs (AMD EPYC, Intel Xeon).", "r²SCAN+rVV10 force constants by finite differences in VASP (2 atoms): 359 s on 8 vCPUs (AMD EPYC).", "search for adsorbed complexes with the learned potential PET-MAD and D3(BJ) (117 atoms): 872 s on 16 vCPUs (Intel Xeon)."]}